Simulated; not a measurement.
{"formula": "SrLaBi2S6", "space_group": "P2_1/c", "property": "surface energy and band edges", "of": {"face": "(0 1 0)", "termination": "S, with S (out of BiS) at 0.46 Å, Bi (out of BiS) at 0.86 Å and S at 1.89 Å beneath it as cut"}, "method": {"name": "r²SCAN+rVV10 on a slab, with HSE06 for the band edges that are marked so", "program": "dft", "known_error": "In our tests on ten faces, ionisation energies were on average 0.4 eV off in HSE06 and 0.8 in r²SCAN, and up to 1.1 and 1.7 too low (MgO), and seven faces' affinities 0.3 and 0.4 eV off on average, and up to 0.9 and 1.2; the surface energy is untested."}, "notes": ["The band edges given are the crystal's own.", "Broken S–S bonds may be left dangling, and a face that rebonds can have a far lower energy and other band edges.", "The surface stress is rough: in our test on one face of a metal, it went from 0.8 to 1.9 N/m with the mesh and the thickness.", "The cut isn't flat, but goes round some atoms.", "The slab is bare and stoichiometric. A learned potential (PET-OMat) chose its cut and starting positions, from which r²SCAN+rVV10 relaxed it, with its middle held. A reconstruction may have been missed.", "The remaining notes are on the crystal's structure and ground state.", "Without spin–orbit coupling, the gap in r²SCAN+rVV10 of a compound of Pb, Bi or Po can be far wider than the real one, as it is in PbTe and Bi₂Te₃.", "With spin–orbit coupling a gap in r²SCAN+rVV10 is usually too narrow, so it needn't be nearer the real one than the gap without."], "caution": "Some of these results are doubtful; see the notes after them.", "values": {"surface_energy_J_per_m2": 0.74, "ionisation_energy_eV": 4.9, "electron_affinity_eV": 3.97, "ionisation_energy_hse06_eV": 5.2, "electron_affinity_hse06_eV": 3.85, "work_function_eV": 4.0, "gap_at_face_eV": 0.0, "tensile_surface_stress_averaged_over_directions_N_per_m": 0.5, "outer_atoms_move_out_from_slab_middle_A": {"S": 0.05}}, "structure": {"cell": {"a": 4.177, "b": 14.772, "c": 16.105, "beta": 92.93}, "sites": [["Sr", "4e", 0.2079, 0.2216, 0.328], ["La", "4e", 0.1857, 0.1254, 0.5914], ["Bi", "4e", 0.2531, 0.6284, 0.4704], ["Bi", "4e", 0.2805, 0.5158, 0.7009], ["S", "4e", 0.1561, 0.5428, 0.2008], ["S", "4e", 0.1864, 0.085, 0.9102], ["S", "4e", 0.2342, 0.1749, 0.1331], ["S", "4e", 0.2866, 0.7093, 0.0288], ["S", "4e", 0.2997, 0.6717, 0.7779], ["S", "4e", 0.3431, 0.0118, 0.4473]], "relaxed_in": "r²SCAN+rVV10", "starting_structure": "a guess, made by putting other elements into another crystal's structure, and relaxing or resizing it with learned potentials", "slab": {"atoms": 80, "thickness_A": 29.5, "surface_cell": {"a": 4.18, "b": 16.1, "gamma": 87.1}}}, "ground_state": {"method": "r²SCAN+rVV10", "program": "dft", "energy_above_hull_meV_per_atom": 0, "magnetic_order": "none"}, "notes_on_the_results": {"notes": ["Relaxing forms new S–S bonds of 2.09 Å in place of severed ones.", "The face has states of its own at the Fermi level. Moments or a larger reconstruction could open a gap and lower the energy.", "HSE06 was run on a mesh that is coarse for a slab with no gap, so its band edges are less sure.", "The cut breaks 3.0 Bi–S (3.02 Å), 3.0 La–S (2.96 Å), 3.0 Sr–S (3.07 Å) and 1.5 S–S (2.12 Å) bonds per nm², besides 6.0 Sr–S (3.67 to 3.79 Å) and 3.0 Bi–S (3.31 Å) contacts, for the two new faces together.", "The values leave out spin–orbit coupling, which takes the crystal's gap from 0.93 to 0.65 eV, and can move both band edges.", "Another cut of this face, which the learned potential puts about as low or lower, wasn't calculated to the end or failed a check.", "The remaining notes are on the crystal's structure and ground state.", "The ground state's band edges weren't searched for again with spin–orbit coupling, so its gap with that may be too wide."]}, "run_times": {"this_property": ["The learned potential PET-OMat, first guess at the structure, which DFT may not use (40 atoms): 15 s on 4 vCPUs (AMD EPYC).", "The learned potential PET-OMat, screening and relaxations of candidate slabs, 3 runs (at most 128 atoms): from 2.1 min (1 face) to 11 min (11 faces) on 16 vCPUs (AMD EPYC), summing to 15 min.", "r²SCAN+rVV10 single point, 21 runs: from 15 s (40 atoms, 42 k-points) to 9.8 min (80 atoms, 52 k-points, cell with vacuum) on 16 vCPUs, summing to 55 min.", "r²SCAN+rVV10 single point (160 atoms, 28 k-points, cell with vacuum): 16 min on 32 vCPUs (Intel Xeon).", "r²SCAN+rVV10 relaxation in a fixed cell, 8 runs (cell with vacuum): from 60 s (40 atoms, 12 k-points, 7 steps) to 4.3 min (80 atoms, 27 k-points, 7 steps) on 16 vCPUs, summing to 19 min.", "HSE06 single point with band energies (40 atoms, 6 k-points, bands at 4 k-points): 64 s on 32 vCPUs (Intel Xeon).", "r²SCAN+rVV10 single point with band energies, 2 runs: 15 s (40 atoms, 24 k-points, bands at 1 k-point) and 93 s (80 atoms, 14 k-points, bands at 16 k-points, cell with vacuum) on 16 vCPUs.", "HSE06 single point, 3 runs (40 atoms, cell with vacuum): from 96 s (10 k-points) to 6.7 min (4 k-points) on 16 vCPUs, summing to 14 min.", "Together these used 37 vCPU-hours.", "These runs were for 6 cuts of its faces together."]}}